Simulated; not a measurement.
{"material": "amorphous Zn₆₄Ga₃₁In₅ oxide", "family": "amorphous oxide semiconductors", "design": {"base": "Zn", "second": "In", "second_percent": 5, "third": "Ga", "third_percent": 31, "fourth": null, "fourth_percent": 0}, "nominal_atomic_percent": {"Ga": 14.22, "In": 2.29, "O": 54.13, "Zn": 29.36}, "method": "One cell of this glass, which learned potentials quenched from the melt and DFT then relaxed. One cell's values scatter about the glass's. Springs kept the hot anions from pairing. So fast a quench leaves more disorder than a real glass has, and the composition may really crystallise or unmix. VASP then calculated the cells in r²SCAN+rVV10 at one k-point, without spin. A cell counts as relaxed if no force is over 0.15 eV/Å. A learned potential proposes how the ions follow a strain or a field, and directions in which it slides are pinned. That can leave one cell's modulus a fifth too high. The moduli are Voigt's averages, an upper bound. Neighbours are counted within 1.32 times the cation's usual distance to its three nearest anions, and their means are over the cations. The mean bond length averages each kind of bond's median. The formation energy is from the elements' crystals and molecules, whose runs had their own cutoff and k-meshes, with no correction. The electrons' responses are plain r²SCAN's. ε∞ is from our DFT code, by perturbation theory on a 3×3×3 mesh, with the cells as VASP had relaxed them. The ions' part of κ is VASP's, with Born charges from a finite field at one k-point. The spectrum is VASP's, of independent electrons on a 3×3×3 mesh, with the empty bands raised by HSE06's shift. Tauc's line is fitted where α is 30,000 to 200,000 per cm, and no gap is given where it ends well below the cells' lowest transitions. The index is at 633 nm, from our DFT code's ε∞, with that spectrum's dispersion.", "check_against_measurements": {"summary": "Against measurements on dense films and bulk glasses of oxides and oxynitrides, this method's mean error, and its root-mean-square error in a change, were: density 1% low and 5% (45 cases); Young's modulus 18% low and 21% (29 cases); index 1% high and 3% (34 cases); dielectric constant κ 3% low and 37% (76 cases); Tauc gap 13% low and 23% (31 cases, and 1 with no value). Over amorphous materials of all sorts, they were 1% high and 2% for 50 bond lengths, and 1% high and 13% for 53 coordination numbers. No formation energy or thermal conductivity was compared. Those cases had ε∞ from VASP's finite field at one k-point, so the index and κ with our DFT code's ε∞ haven't been compared with measurements.", "properties": {"density": {"bar": "met", "least_change_taken_as_resolved": "12%"}, "Young's modulus": {"bar": "missed, with an error in a change of 21% (23% among films), against a bar of 11% and 64% for predicting no change", "least_change_taken_as_resolved": "26%"}, "refractive index": {"bar": "missed, with an error in a change of 4.1% among films, against a bar of 3.5% and 19% for predicting no change", "least_change_taken_as_resolved": "7%"}, "dielectric constant κ": {"bar": "missed, with an error in a change of 37% (45% among films), against a bar of 15% and 90% for predicting no change", "least_change_taken_as_resolved": "57%"}, "mean bond length": {"bar": "missed, with an error in a change of 2.7% among films, against a bar of 2% and 22% for predicting no change", "least_change_taken_as_resolved": "4%"}, "mean coordination number": {"bar": "missed, with an error in a change of 13% (15% among films), against a bar of 10% and 69% for predicting no change", "least_change_taken_as_resolved": "17%"}}}, "atoms_in_the_cell": {"Ga": 13, "In": 3, "O": 52, "Zn": 28}, "density_g_per_cm3": 5.491, "youngs_modulus_gpa": 93.352, "mean_coordination": 4.205, "mean_bond_length_angstrom": 1.957, "formation_energy_ev_per_atom": -1.715, "static_dielectric_constant": 12.258, "refractive_index": 2.047, "bulk_modulus_gpa": 86.706, "shear_modulus_gpa": 35.346, "electronic_dielectric_constant": 3.988, "hse06_gap_between_levels_at_gamma_ev": 2.791, "failures": [], "structure_from_the_learned_potential": {"cubic_cell_side_angstrom": 10.629, "positions_angstrom": {"Ga": [[2.434, 0.756, 0.521], [8.871, 1.699, 4.091], [6.329, 4.47, 1.695], [3.726, 3.408, 2.628], [5.917, 6.728, 10.206], [0.496, 9.854, 4.283], [3.519, 9.837, 3.204], [3.684, 3.411, 10.198], [0.945, 5.438, 2.035], [8.981, 4.557, 2.85], [5.725, 2.064, 5.174], [10.055, 6.614, 5.047], [8.267, 4.503, 9.613]], "In": [[3.765, 6.769, 7.42], [6.913, 7.594, 2.739], [7.544, 7.277, 7.256]], "O": [[1.257, 3.002, 4.547], [3.971, 8.76, 6.812], [7.72, 5.811, 2.224], [5.787, 6.135, 7.162], [10.253, 8.427, 5.089], [6.652, 5.002, 10.461], [7.152, 1.215, 4.38], [0.941, 1.354, 10.211], [2.49, 4.954, 2.926], [0.423, 5.417, 6.106], [9.134, 3.489, 4.571], [5.62, 10.029, 9.547], [4.836, 3.292, 1.043], [2.4, 2.157, 1.911], [2.361, 9.418, 10.538], [2.26, 10.406, 4.589], [6.183, 3.792, 5.687], [10.473, 3.965, 1.716], [5.517, 1.258, 6.821], [10.298, 5.888, 3.375], [0.907, 9.99, 7.7], [10.426, 2.588, 7.64], [2.078, 4.243, 10.42], [0.6, 9.75, 2.468], [3.483, 5.773, 5.573], [8.23, 0.186, 8.402], [1.814, 6.944, 8.373], [5.587, 7.237, 4.28], [3.914, 10.565, 1.518], [1.114, 6.743, 0.795], [5.045, 4.894, 2.998], [8.003, 9.297, 3.159], [4.195, 2.372, 4.156], [2.958, 8.129, 2.858], [9.707, 5.607, 9.525], [9.095, 9.068, 0.217], [3.721, 1.537, 9.913], [4.249, 3.773, 8.489], [9.82, 0.384, 5.042], [7.775, 3.853, 7.919], [7.06, 9.112, 6.339], [5.629, 7.777, 1.096], [4.174, 6.868, 9.611], [8.984, 2.879, 10.164], [6.986, 0.564, 1.088], [2.56, 1.337, 6.957], [9.627, 1.344, 2.43], [7.635, 3.31, 2.299], [7.259, 7.577, 9.326], [9.541, 7.786, 7.895], [8.336, 6.209, 5.602], [5.1, 10.109, 4.032]], "Zn": [[5.294, 0.933, 0.281], [1.071, 1.293, 8.267], [6.35, 10.412, 7.714], [4.326, 8.97, 0.08], [0.02, 3.362, 5.983], [8.023, 4.337, 5.971], [5.388, 5.432, 5.06], [7.445, 9.713, 10.147], [5.3, 8.791, 5.42], [8.738, 2.026, 8.334], [2.608, 10.022, 6.601], [5.864, 4.226, 7.685], [1.573, 8.433, 1.505], [9.229, 7.422, 9.963], [2.023, 4.811, 4.924], [0.369, 3.201, 10.491], [9.432, 9.965, 1.844], [9.645, 9.699, 7.791], [2.378, 6.113, 10.081], [8.462, 9.53, 5.08], [8.305, 1.979, 1.073], [3.885, 6.54, 3.246], [4.099, 1.874, 7.936], [6.519, 0.068, 2.897], [1.591, 8.761, 8.962], [0.095, 6.151, 7.893], [0.688, 2.389, 2.691], [2.613, 1.743, 5.064]]}}, "structure_relaxed_by_dft": {"cubic_cell_side_angstrom": 10.577, "positions_angstrom": {"Ga": [[2.397, 0.725, 0.495], [8.829, 1.717, 4.091], [6.328, 4.395, 1.662], [3.704, 3.38, 2.604], [5.882, 6.679, 10.196], [0.505, 9.842, 4.307], [3.493, 9.784, 3.182], [3.649, 3.391, 10.17], [0.948, 5.415, 1.985], [8.962, 4.525, 2.844], [5.7, 2.046, 5.153], [10.015, 6.612, 5.017], [8.204, 4.471, 9.539]], "In": [[3.75, 6.728, 7.427], [6.971, 7.529, 2.764], [7.527, 7.253, 7.279]], "O": [[1.259, 3.019, 4.489], [3.983, 8.722, 6.822], [7.723, 5.761, 2.147], [5.782, 6.142, 7.2], [10.199, 8.424, 5.105], [6.581, 4.933, 10.384], [7.133, 1.159, 4.401], [0.901, 1.366, 10.156], [2.518, 4.966, 2.853], [0.432, 5.399, 6.055], [9.099, 3.504, 4.567], [5.584, 9.947, 9.533], [4.85, 3.187, 1.031], [2.404, 2.118, 1.886], [2.297, 9.375, 10.471], [2.282, 10.355, 4.594], [6.137, 3.795, 5.627], [10.415, 3.936, 1.695], [5.489, 1.276, 6.819], [10.261, 5.903, 3.334], [0.898, 9.952, 7.628], [10.362, 2.628, 7.631], [2.055, 4.251, 10.437], [0.646, 9.771, 2.482], [3.482, 5.618, 5.701], [8.167, 0.165, 8.355], [1.799, 6.901, 8.321], [5.557, 7.183, 4.222], [3.91, 10.479, 1.485], [1.016, 6.748, 0.743], [5.039, 4.869, 2.929], [8.001, 9.252, 3.161], [4.187, 2.351, 4.116], [2.912, 8.069, 2.846], [9.686, 5.53, 9.484], [9.106, 9.023, 0.236], [3.684, 1.524, 9.835], [4.183, 3.833, 8.465], [9.79, 0.43, 5.073], [7.712, 3.824, 7.848], [7.015, 9.058, 6.334], [5.494, 7.577, 1.232], [4.133, 6.905, 9.613], [8.898, 2.843, 10.101], [6.969, 0.526, 1.076], [2.533, 1.366, 6.916], [9.586, 1.329, 2.436], [7.604, 3.247, 2.334], [7.257, 7.537, 9.375], [9.514, 7.741, 7.908], [8.281, 6.234, 5.562], [5.079, 10.052, 4.019]], "Zn": [[5.26, 0.938, 0.298], [1.049, 1.298, 8.22], [6.25, 10.325, 7.696], [4.27, 8.887, 0.052], [0.057, 3.359, 5.959], [7.969, 4.361, 5.932], [5.282, 5.4, 4.978], [7.446, 9.664, 10.096], [5.271, 8.708, 5.388], [8.665, 2.0, 8.267], [2.636, 9.995, 6.596], [5.798, 4.214, 7.608], [1.526, 8.404, 1.499], [9.26, 7.348, 9.992], [2.034, 4.854, 4.834], [0.319, 3.217, 10.393], [9.421, 9.93, 1.848], [9.592, 9.656, 7.7], [2.346, 6.105, 10.037], [8.393, 9.541, 5.085], [8.279, 1.945, 1.07], [4.062, 6.589, 2.844], [4.058, 1.925, 7.892], [6.49, 0.05, 2.878], [1.503, 8.704, 8.908], [0.095, 6.086, 7.845], [0.695, 2.357, 2.657], [2.594, 1.749, 5.025]]}}, "run_times": ["r²SCAN response to a field in our DFT code, 4 runs (96 to 98 atoms): 24 to 29 s each on one H100."]}